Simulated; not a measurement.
{"formula": "NiAuZn6", "space_group": "P4/mmm", "property": "orbital make-up of the electronic states", "method": {"name": "r²SCAN, with Löwdin's projections of the states", "program": "our DFT code", "known_error": "In our tests on 61 crystals, our DFT code and VASP agreed within 0.05 eV on a centre and 1 point on a share nine times in ten, but another choice of orbitals often changes a share by 10 to 60% of itself, and typically moves a centre by 0.1 eV, or by 0.3 for an early metal's d and 0.7 for a metal's p."}, "notes": ["Our DFT code projects the states on free atoms' orbitals, made orthogonal by Löwdin's method, and our own script averages over energy, so counts and shares are approximate.", "A shell's centre is the mean energy of the middle 80% of its filled states, over all its element's atoms, and its marks are the means around their 10% and 90% points. Its count includes its share of the bonds, so a formally empty shell has one too.", "In our tests against measurement (in arXiv:1505.05245 and arXiv:2007.11150), r²SCAN put the d states of Zn and Cd 1.6 to 3.2 eV too high.", "Energies are from the Fermi level, and states are counted down to −12 eV, or −17 for Zn 3d. A shell may have gaps between its marks, so its centre is a mean and needn't be a level. Weight in a distant band can pull a mark far out, and the centre too.", "Densities of states are of both spins, and are converged to about 5%, except beside narrow peaks and in dips. Those at the Fermi level are averaged over about 0.1 eV, so beside a steep edge they take in its tail.", "These states are calculated without spin–orbit coupling, which would split Au 5d."], "caution": "Some of these results are doubtful; see the notes after them.", "values": {"filled_shells": {"Ni 3d": {"electrons_per_atom": 9.1, "centre_eV": -1.81, "lower_mark_eV": -3.1, "upper_mark_eV": -0.9}, "Au 5d": {"electrons_per_atom": 9.8, "centre_eV": -5.55, "lower_mark_eV": -7.7, "upper_mark_eV": -4.2}, "Zn 3d": {"electrons_per_atom": 10.0, "centre_eV": -7.92, "lower_mark_eV": -8.6, "upper_mark_eV": -7.2}}, "states_at_the_fermi_level_per_eV_per_atom": 0.24, "mean_states_per_eV_per_atom_in_ranges_from_the_fermi_level": {"−1.5 to 0 eV": 0.49, "−0.3 to 0 eV": 0.29, "0 to 0.3 eV": 0.21, "0 to 1.5 eV": 0.25}, "shares_at_the_fermi_level_percent": {"Ni 3d": 19, "Au 5d": 2, "Zn 3d": 2, "the rest": 77}, "states_at_the_fermi_level_per_eV_per_atom_of_its_element": {"Ni 3d": 0.38, "Au 5d": 0.045, "Zn 3d": 0.005}}, "structure": {"cell": {"a": 3.791, "c": 7.625}, "sites": [["Ni", "1a", 0, 0, 0], ["Au", "1b", 0, 0, 0.5], ["Zn", "1c", 0.5, 0.5, 0], ["Zn", "1d", 0.5, 0.5, 0.5], ["Zn", "4i", 0, 0.5, 0.2325]], "relaxed_in": "r²SCAN", "starting_structure": "a calculated one from the Alexandria database"}, "ground_state": {"method": "r²SCAN", "program": "our DFT code", "energy_above_hull_meV_per_atom": 49, "magnetic_order": "none"}, "notes_on_the_results": {"notes": ["Within 1.5 eV of the Fermi level the density of states, per eV and atom and averaged over about 0.1 eV, is highest (0.82) at −1.35 eV. It stays above half of that from −2.98 to −0.73 eV, which reaches beyond those 1.5 eV. Within 1.5 eV of the Fermi level it is lowest (0.20) at +0.25 eV.", "The rest of the states lies in shells that aren't named, such as most elements' outer s, or in no orbital, as between the atoms. At the Fermi level it is so large that the named shells are a poor description. Most metals' empty p shells aren't projected on, so their neighbours' counts and shares take in part of that weight."]}, "run_times": {"this_property": ["Our DFT code, r²SCAN single point with density of states (8 atoms, 405 k-points, 2,601-point k-mesh for the density of states): 43 s on 4 vCPUs (AMD EPYC)."]}}